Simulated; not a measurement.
{"material": "amorphous Si₇₁Ta₂₉ oxynitride with 23% N", "family": "silicate, aluminate and oxynitride glasses", "design": {"Al": 0, "Mg": 0, "Sr": 0, "La": 0, "Y": 0, "Sc": 0, "Ta": 29, "Ti": 0, "nitrogen": 23}, "nominal_atomic_percent": {"Si": 24.28, "Ta": 9.92, "O": 50.66, "N": 15.13}, "method": "A learned potential (a NEP fitted to r²SCAN) cooled 16 melts of about 399 atoms from 3950 K at 7 K/ps in LAMMPS. Anions were kept from pairing in the melts, and any percentage of N in the name is of the anions. The densities and neighbours are the potential's, at 300 K, over the 16 that stayed amorphous. The mean coordination counts the anions around a cation, which lie within 2.1 Å of Si and 2.6 Å of Ta, or 0.1 Å more for nitrogen. The neighbours are counted in the same way. The rest are means over small cells, which the potential quenched faster. r²SCAN in the DFT code relaxed the atoms without spin, in a cell whose volume the potential had set, and HSE06 was run on the result. A gap lies between a cell's highest filled and lowest empty levels at Γ, so tail and defect states count. The formation energy is from the elements' crystals and O₂ and N₂ molecules, with no correction. The quench is many orders of magnitude faster than any real melt's, and the glass has no hydrogen or pores, so a deposited film may be denser or lighter. This composition may crystallise, unmix or lose nitrogen when it is really melted.", "check_against_measurements": {"summary": "This method's density was compared with 56 measurements on bulk silicate, aluminate and oxynitride glasses, of which 23 were new after the potential's last refit. It was 4% low on average and 11% low at worst, in the only glass with Ta, and a change between two glasses was off by 3.7% (root mean square). Only one glass had Ti, and every one with nitrogen also had Mg, Sr, Sc, Y or La. The number density is the same quantity over the known mean mass, so it has the same errors. No deposited film was compared, and nor was any gap, formation energy or coordination number.", "properties": {"density": {"bar": "met", "least_change_taken_as_resolved": "8%"}, "number density": {"bar": "met", "least_change_taken_as_resolved": "8%"}}}, "density_g_per_cm3": {"mean": 4.015, "standard_error": 0.022}, "atoms_per_nm3": {"mean": 69.076, "standard_error": 0.4}, "mean_coordination": {"mean": 4.305, "standard_error": 0.007}, "formation_energy_ev_per_atom": {"mean": -2.406, "standard_error": 0.009}, "r2scan_gap_ev": {"mean": 2.926, "standard_error": 0.131}, "hse06_gap_ev": {"mean": 3.85, "standard_error": 0.136}, "each_glass_density_g_per_cm3": [4.072, 4.052, 4.088, 3.938, 4.135, 4.131, 3.892, 4.043, 3.975, 3.938, 4.164, 3.928, 3.99, 4.028, 3.97, 3.901], "neighbours": {"Si": {"O": {"number": 2.942, "distance_angstrom": 1.632}, "N": {"number": 1.059, "distance_angstrom": 1.727}}, "Ta": {"O": {"number": 3.323, "distance_angstrom": 1.976}, "N": {"number": 1.726, "distance_angstrom": 2.018}}}, "small_cells": {"asked": 6, "relaxed": 6, "with_hse06": 6, "whose_relaxation_ended_early": 0, "with_crystalline_order": 0}, "run_times": ["a learned potential's quench at 7 K/ps in LAMMPS, 4 melts to a run, 4 runs (398 to 400 atoms): 4,674 to 5,111 s each on 4 vCPUs (AMD EPYC).", "a learned potential's quench of 6 small cells in LAMMPS (79 atoms): 281 s on 4 vCPUs (AMD EPYC).", "r²SCAN relaxation, 6 runs (79 to 82 atoms): 48 to 89 s each on 16 vCPUs (Intel Xeon).", "r²SCAN single point, 6 runs (79 to 82 atoms): 6 to 19 s each on 16 vCPUs (Intel Xeon).", "HSE06 single point, 6 runs (79 to 82 atoms): 18 to 42 s each on 16 vCPUs (Intel Xeon)."]}